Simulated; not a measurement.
{"formula": "ScRh2B3", "space_group": "Cmcm", "property": "relaxed structure and formation energy", "method": {"name": "r²SCAN", "program": "dft", "known_error": "On alloys and other crystals with few anions or none in our tests, it missed measured formation enthalpies by 0.05 eV per atom and volumes by 1.5% on average. Its competing phases and elements may have used any of our builds. Put on one zero, their energies agreed within 0.13 meV per atom in nine of ten, but about one magnetic run in fifty ended in another state."}, "notes": ["A learned potential took the relaxation's first steps, and DFT finished it. No distortion of lower symmetry was looked for, except any that an order of spins or orbitals brings, so the crystal may be unstable against one.", "The hull is built from a list of measured and predicted phases of these elements, in the same method. Most of those were relaxed by a learned potential and then loosely by DFT, which in a few left the potential's cell as it was.", "In our tests the cohesive energies of 22 transition metals missed by 0.4 eV per atom on average, and a compound carries its elements' errors in proportion.", "The states at the Fermi level are averaged over about 0.1 eV.", "A label such as Rh1 counts that element's sites, in the structure's order.", "The formation energy is relative to hcp Sc (ferromagnetic in r²SCAN, unlike the real metal; the moments lower that metal by about 40 meV per Sc atom), fcc Rh and α-rhombohedral B.", "Our list of phases has no other structure of this formula, so none was compared."], "values": {"formation_energy_eV_per_atom": -0.698, "energy_above_hull_meV_per_atom": 15, "cohesive_energy_eV_per_atom": 6.28, "band_gap_eV": 0.0, "states_at_fermi_level_per_eV_per_atom": 0.27, "unenhanced_sommerfeld_coefficient_mJ_per_K2_per_mol_of_atoms": 0.63, "density_g_per_cm3": 7.34, "volume_Å3_per_atom": 10.68, "magnetic_order": "none", "dimensions_of_bonding": 3, "is_polar": false, "nearest_neighbours_Å": {"B–B": 1.77, "Rh–B": 2.14, "Sc–B": 2.51}, "neighbours": {"Sc": "9 B at 2.51 to 2.92 Å, 9 Rh (4 at 2.89, 4 at 3.08 and 1 at 3.39 Å) and 2 Sc at 3.12 Å", "Rh1": "4 B at 2.23 Å, 6 Rh (2 at 2.64, 2 at 2.69 and 2 at 3.12 Å) and 4 Sc at 2.89 Å", "Rh2": "8 B (2 at 2.14, 2 at 2.28 and 4 at 2.43 Å), 4 Rh (2 at 2.69 and 2 at 3.12 Å) and 5 Sc (4 at 3.08 and 1 at 3.39 Å)", "B1": "6 Rh (2 at 2.14 and 4 at 2.23 Å) and 3 Sc (2 at 2.88 and 1 at 2.92 Å)", "B2": "3 B (1 at 1.77 and 2 at 1.80 Å), 3 Rh (1 at 2.28 and 2 at 2.43 Å) and 3 Sc (2 at 2.51 and 1 at 2.61 Å)"}, "lowest_mixture_of_other_formulas": [{"formula": "Sc2RhB6", "space_group": "Pbam", "share_of_atoms": 0.5, "formation_energy_eV_per_atom": -0.787, "structure_is_from": "the Materials Project"}, {"formula": "ScRh3B", "space_group": "Pm-3m", "share_of_atoms": 0.278, "formation_energy_eV_per_atom": -0.801, "structure_is_from": "the Materials Project"}, {"formula": "RhB", "space_group": "P6_3/mmc", "share_of_atoms": 0.222, "formation_energy_eV_per_atom": -0.435, "structure_is_from": "the Materials Project"}], "energy_above_that_mixture_meV_per_atom": 15}, "structure": {"cell": {"a": 3.122, "b": 15.561, "c": 5.277}, "sites": [["Sc", "4c", 0, 0.3686, 0.25], ["Rh", "4a", 0, 0, 0], ["Rh", "4c", 0, 0.1506, 0.25], ["B", "4c", 0, 0.5565, 0.25], ["B", "8f", 0, 0.2441, 0.5824]], "relaxed_in": "r²SCAN", "before_relaxation": {"source": "a guess, made by putting other elements into another crystal's structure, and relaxing or resizing it with learned potentials", "space_group": "Cmcm", "cell": {"a": 3.068, "b": 15.573, "c": 5.349}, "sites": [["Sc", "4c", 0, 0.3684, 0.25], ["Rh", "4a", 0, 0, 0], ["Rh", "4c", 0, 0.1519, 0.25], ["B", "4c", 0, 0.5553, 0.25], ["B", "8f", 0, 0.2436, 0.5835]]}}, "notes_on_the_results": {"notes": ["The relaxed crystal is itself among the listed phases, one built by analogy with a form of ScRu₂B₃.", "No lower state came from starting with parallel spins.", "Its electrons could fill whole bands, but these overlap the next by at least 0.94 eV."]}, "run_times": {"relaxation_and_ground_state": ["The learned potential PET-MAD, first guess at the structure, which DFT may not use (12 atoms): 16 s on 4 vCPUs (AMD EPYC).", "r²SCAN single point, 4 runs (12 atoms): from 13 s (288 k-points, light settings) to 24 s (288 k-points, spin-polarised, light settings) on 4 vCPUs (AMD EPYC), summing to 73 s.", "r²SCAN single point (12 atoms, 864 k-points): 10 s on 16 vCPUs (AMD EPYC).", "r²SCAN relaxation (12 atoms, 288 k-points, 7 steps): 11 s on 16 vCPUs (AMD EPYC).", "r²SCAN single point with band energies (12 atoms, 360 k-points, bands at 291 k-points): 11 s on 16 vCPUs (AMD EPYC).", "Together these used 14 vCPU-minutes."]}}